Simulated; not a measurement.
{"formula": "C10H12FeN6O2PdS4", "space_group": "P-1", "property": "phonon spectrum", "method": {"name": "harmonic phonons by finite displacements in r²SCAN+rVV10", "program": "The DFT code for the forces and phonopy 4.13 for the interpolation, with our own scripts for the force constants and sums", "known_error": "In our tests of r²SCAN on magnetic insulators, mostly with a U, the highest optical frequency at Γ, without any longitudinal shift, was typically 1% from the measured one and at worst 35% (17 crystals), and the entropy, which lacks the spins' part, up to 22% too low (4)."}, "notes": ["The force constants are from frozen waves at 8 distinct wavevectors, on a superlattice that is at least 14 Å across.", "The LO–TO splitting is from Born charges and ε∞ found by perturbation theory with PBEsol+U, on the crystal as relaxed in PBEsol+U, with a U of 3.5 eV on Fe, so the longitudinal modes and the highest frequency are less sure than the rest.", "The sums over the modes are given whether or not the crystal survives to each temperature, and leave out anharmonicity, thermal expansion and the spins' part.", "An instability between the calculated wavevectors could be missed, as could a weak one to a uniform strain.", "The Debye temperature is that of a Debye spectrum with the same mean frequency, and can lie far from the usual one, which rests on the sound waves.", "The dispersion's lines are in the reciprocal axes of the conventional cell, and run from Γ up to the wave that doubles the primitive cell. A point with * is interpolated, which is least sure for the lowest branches, and can make a real mode imaginary. At ζ = 0 the longitudinal modes have their shift for that direction. Only the lowest and the highest modes are listed, and … stands for the rest.", "Wavevectors q are in the reciprocal axes of the conventional cell.", "The remaining notes are on the crystal's structure and ground state.", "Without a U, the gap in r²SCAN+rVV10 of a compound with moments on an open d shell can be several times too narrow.", "r²SCAN+rVV10 can choose the wrong magnetic order, or give one to a crystal that really has none."], "caution": "Some of these results are doubtful; see the notes after them.", "structure": {"cell": {"a": 7.306, "b": 7.803, "c": 8.214, "alpha": 90.89, "beta": 92.73, "gamma": 69.87}, "sites": [["Fe", "1a", 0, 0, 0], ["Pd", "1h", 0.5, 0.5, 0.5], ["C", "2i", 0.0147, 0.4263, 0.3509], ["C", "2i", 0.0167, 0.3245, 0.4888], ["C", "2i", 0.2853, 0.8932, 0.3241], ["C", "2i", 0.3004, 0.1841, 0.9176], ["C", "2i", 0.3597, 0.6885, 0.8396], ["O", "2i", 0.0967, 0.2095, 0.921], ["N", "2i", 0.0023, 0.3982, 0.6373], ["N", "2i", 0.1868, 0.9537, 0.2075], ["N", "2i", 0.2233, 0.8064, 0.884], ["H", "2i", 0.0267, 0.366, 0.2301], ["H", "2i", 0.0362, 0.2739, 0.8173], ["H", "2i", 0.0296, 0.1822, 0.4793], ["H", "2i", 0.3191, 0.314, 0.8929], ["H", "2i", 0.3664, 0.1345, 0.0369], ["H", "2i", 0.3701, 0.0851, 0.824], ["S", "2i", 0.4175, 0.8179, 0.4919], ["S", "2i", 0.4465, 0.4784, 0.2166]], "relaxed_in": "r²SCAN+rVV10", "starting_structure": "a measured one from the Crystallography Open Database"}, "values": {"has_imaginary_modes": null, "highest_frequency_cm-1": 3185, "optical_frequencies_at_gamma_cm-1": [46, 53, 60, 66, 66, 79, 82, 83, 94, 97, 102, 106, 119, 129, 131, 132, 142, 146, 151, 153, 172, 177, 186, 192, 198, 201, 202, 204, 209, 216, 225, 230, 233, 251, 266, 269, 282, 287, 296, 345, 352, 375, 434, 450, 451, 453, 455, 461, 471, 471, 480, 645, 710, 772, 791, 793, 801, 802, 816, 934, 937, 955, 995, 1002, 1018, 1023, 1044, 1057, 1101, 1132, 1134, 1153, 1170, 1174, 1242, 1258, 1367, 1440, 1453, 1455, 1461, 1465, 1472, 1483, 1492, 1510, 1515, 1567, 1623, 2115, 2121, 2140, 2146, 3005, 3009, 3045, 3064, 3093, 3093, 3151, 3155, 3160, 3161, 3181, 3184], "frequencies_at_zone_boundary_cm-1": {"q = (0, 0, 1/2)": [15, 37, 45, 45, 52, 57, 69, 70, 74, 78, 87, 91, 95, 105, 107, 118, 120, 123, 127, 135, 142, 147, 169, 173, 183, 189, 191, 196, 200, 204, 205, 212, 216, 224, 227, 244, 252, 260, 268, 278, 291, 294, 352, 353, 367, 434, 450, 451, 451, 456, 465, 466, 475, 478, 645, 710, 772, 788, 793, 803, 804, 816, 937, 940, 948, 995, 1002, 1018, 1023, 1045, 1058, 1103, 1129, 1137, 1152, 1170, 1174, 1242, 1258, 1367, 1440, 1452, 1456, 1460, 1465, 1473, 1481, 1496, 1506, 1518, 1567, 1623, 2114, 2115, 2144, 2147, 3007, 3009, 3048, 3074, 3093, 3093, 3151, 3155, 3160, 3161, 3181, 3184], "q = (0, 1/2, 0)": [24, 46, 48, 53, 57, 61, 66, 70, 74, 76, 85, 85, 95, 98, 111, 112, 119, 124, 129, 137, 143, 147, 172, 176, 177, 186, 197, 197, 204, 204, 207, 214, 214, 218, 229, 244, 249, 261, 270, 276, 285, 300, 350, 352, 373, 434, 450, 450, 453, 458, 462, 469, 474, 477, 645, 708, 772, 790, 792, 802, 803, 814, 937, 939, 954, 995, 1001, 1018, 1023, 1043, 1058, 1102, 1129, 1137, 1152, 1170, 1174, 1244, 1258, 1368, 1439, 1453, 1456, 1461, 1465, 1472, 1481, 1497, 1506, 1516, 1566, 1623, 2115, 2116, 2138, 2151, 3007, 3009, 3047, 3064, 3093, 3093, 3151, 3155, 3160, 3161, 3180, 3184], "q = (1/2, 0, 0)": [28, 42, 44, 48, 57, 60, 61, 68, 70, 75, 90, 95, 95, 97, 107, 114, 117, 125, 132, 134, 139, 156, 160, 176, 178, 184, 199, 201, 202, 203, 206, 210, 214, 223, 225, 245, 247, 261, 270, 284, 285, 293, 345, 353, 377, 436, 450, 450, 453, 458, 462, 469, 473, 477, 645, 710, 772, 790, 793, 803, 803, 817, 935, 937, 954, 995, 1002, 1019, 1025, 1044, 1057, 1102, 1129, 1136, 1153, 1170, 1174, 1242, 1259, 1367, 1440, 1453, 1456, 1462, 1464, 1472, 1481, 1497, 1506, 1517, 1567, 1623, 2115, 2116, 2139, 2152, 3007, 3009, 3046, 3064, 3093, 3093, 3151, 3155, 3160, 3161, 3181, 3184], "q = (0, 1/2, 1/2)": [31, 37, 40, 41, 55, 59, 61, 75, 79, 79, 82, 94, 97, 99, 106, 122, 128, 132, 136, 140, 141, 149, 154, 165, 176, 189, 195, 198, 200, 204, 208, 210, 214, 228, 230, 235, 252, 253, 269, 281, 288, 303, 343, 352, 380, 434, 450, 450, 453, 454, 464, 468, 472, 479, 645, 708, 772, 787, 793, 802, 805, 814, 939, 940, 949, 995, 1001, 1017, 1023, 1044, 1059, 1103, 1132, 1133, 1152, 1170, 1174, 1244, 1258, 1368, 1439, 1454, 1455, 1462, 1464, 1472, 1484, 1492, 1509, 1516, 1566, 1623, 2107, 2120, 2141, 2152, 3005, 3010, 3046, 3074, 3093, 3093, 3151, 3155, 3160, 3161, 3180, 3185], "q = (1/2, 1/2, 0)": [33, 36, 40, 42, 52, 60, 60, 67, 70, 78, 82, 97, 104, 106, 114, 116, 122, 131, 136, 141, 141, 143, 173, 174, 181, 183, 188, 200, 201, 203, 205, 208, 212, 227, 231, 233, 251, 266, 268, 274, 288, 303, 349, 352, 373, 434, 450, 450, 455, 455, 460, 471, 472, 480, 645, 708, 772, 791, 793, 801, 803, 814, 936, 939, 953, 995, 1002, 1023, 1024, 1043, 1058, 1102, 1132, 1134, 1153, 1170, 1174, 1244, 1259, 1368, 1439, 1453, 1456, 1461, 1465, 1471, 1484, 1492, 1511, 1515, 1566, 1623, 2113, 2121, 2140, 2147, 3005, 3009, 3047, 3064, 3093, 3093, 3151, 3155, 3160, 3161, 3180, 3184], "q = (1/2, 0, 1/2)": [36, 40, 44, 46, 49, 60, 61, 70, 70, 80, 82, 93, 107, 109, 115, 118, 122, 130, 131, 133, 137, 137, 155, 171, 178, 183, 193, 202, 202, 204, 207, 210, 211, 228, 229, 241, 254, 257, 269, 282, 287, 299, 352, 353, 369, 434, 450, 451, 453, 455, 464, 468, 471, 480, 645, 710, 772, 787, 793, 802, 805, 816, 937, 939, 949, 995, 1002, 1018, 1024, 1045, 1058, 1103, 1132, 1133, 1153, 1170, 1174, 1242, 1259, 1367, 1440, 1453, 1455, 1463, 1463, 1472, 1484, 1492, 1509, 1516, 1567, 1623, 2107, 2121, 2142, 2151, 3005, 3010, 3046, 3070, 3093, 3093, 3151, 3155, 3160, 3161, 3181, 3184], "q = (1/2, 1/2, 1/2)": [38, 39, 47, 54, 56, 57, 62, 65, 70, 77, 88, 88, 92, 106, 113, 116, 121, 126, 131, 132, 148, 158, 163, 177, 178, 186, 190, 198, 201, 204, 206, 212, 214, 220, 225, 244, 253, 254, 267, 285, 285, 298, 342, 352, 381, 434, 450, 451, 453, 456, 465, 466, 475, 477, 644, 708, 772, 788, 793, 803, 804, 814, 939, 940, 948, 995, 1002, 1019, 1023, 1044, 1059, 1103, 1129, 1137, 1153, 1170, 1174, 1243, 1259, 1368, 1439, 1452, 1457, 1460, 1465, 1472, 1483, 1496, 1506, 1518, 1566, 1623, 2114, 2115, 2144, 2147, 3007, 3009, 3046, 3068, 3093, 3093, 3151, 3155, 3160, 3161, 3180, 3185]}, "dispersion_cm-1": {"(ζ, 0, 0)": {"ζ = 0": [0, 0, 0, 46, 53, 60, 66, 66, 79, 82, 84, 93, 97, 102, 106, 119, 129, "…", 3155, 3160, 3161, 3181, 3184], "ζ = 1/4*": [19, 23, 37, 47, 50, 59, 63, 70, 74, 80, 85, 91, 97, 101, 105, "…", 3155, 3160, 3161, 3181, 3184], "ζ = 1/2": [28, 42, 44, 48, 57, 60, 61, 68, 70, 75, 90, 95, 95, 97, 107, "…", 3155, 3160, 3161, 3181, 3184]}, "(0, ζ, 0)": {"ζ = 0": [0, 0, 0, 46, 54, 60, 66, 66, 79, 82, 84, 94, 97, 102, 106, 119, 129, "…", 3155, 3160, 3161, 3181, 3184], "ζ = 1/4*": [17, 31, 40, 47, 50, 60, 66, 68, 73, 80, 84, 93, 98, 101, 108, "…", 3155, 3160, 3161, 3181, 3184], "ζ = 1/2": [25, 46, 48, 53, 57, 61, 66, 70, 74, 76, 85, 85, 95, 98, 111, "…", 3155, 3160, 3161, 3180, 3184]}, "(0, 0, ζ)": {"ζ = 0": [0, 0, 0, 46, 53, 60, 66, 66, 79, 82, 83, 93, 97, 102, 106, 120, 129, "…", 3155, 3160, 3161, 3181, 3184], "ζ = 1/4*": [10, 27, 36, 46, 52, 55, 64, 72, 75, 78, 83, 94, 99, 102, 107, "…", 3155, 3160, 3161, 3181, 3184], "ζ = 1/2": [15, 37, 45, 45, 52, 57, 69, 70, 74, 78, 87, 91, 95, 105, 107, "…", 3155, 3160, 3161, 3181, 3184]}}, "density_of_states": {"bin_width_cm-1": 200, "percent_of_modes": [26, 16, 8, 5, 6, 10, 3, 10, 1, 0, 4, 0, 0, 0, 0, 11]}, "mean_frequency_cm-1": 937, "mean_frequency_by_element_cm-1": {"Fe": 192, "Pd": 142, "C": 773, "O": 473, "N": 603, "H": 1673, "S": 261}, "debye_temperature_of_the_mean_frequency_K": 1798, "widest_gap_cm-1": 851, "branch_groups": [{"branches": 42, "range_cm-1": [0, 303], "kinetic_energy_percent": {"C": 24, "S": 23, "N": 22, "H": 10}}, {"branches": 2, "range_cm-1": [342, 353], "kinetic_energy_percent": {"O": 39, "C": 33, "H": 26}}, {"branches": 1, "range_cm-1": [367, 381], "kinetic_energy_percent": {"O": 63, "Fe": 20, "H": 13}}, {"branches": 1, "range_cm-1": [434, 437], "kinetic_energy_percent": {"N": 66, "C": 27}}, {"branches": 8, "range_cm-1": [449, 480], "kinetic_energy_percent": {"C": 70, "N": 22}}, {"branches": 1, "range_cm-1": [644, 645], "kinetic_energy_percent": {"N": 61, "C": 33}}, {"branches": 1, "range_cm-1": [708, 710], "kinetic_energy_percent": {"C": 84}}, {"branches": 1, "range_cm-1": [772, 772], "kinetic_energy_percent": {"C": 47, "N": 36, "H": 17}}, {"branches": 2, "range_cm-1": [787, 793], "kinetic_energy_percent": {"S": 39, "N": 38, "C": 22}}, {"branches": 2, "range_cm-1": [801, 805], "kinetic_energy_percent": {"N": 38, "S": 37, "C": 23}}, {"branches": 1, "range_cm-1": [814, 818], "kinetic_energy_percent": {"H": 86, "C": 11}}, {"branches": 2, "range_cm-1": [934, 940], "kinetic_energy_percent": {"H": 86, "C": 13}}, {"branches": 1, "range_cm-1": [948, 955], "kinetic_energy_percent": {"H": 93}}, {"branches": 1, "range_cm-1": [995, 995], "kinetic_energy_percent": {"H": 76, "C": 24}}, {"branches": 1, "range_cm-1": [1001, 1002], "kinetic_energy_percent": {"H": 63, "C": 37}}, {"branches": 2, "range_cm-1": [1017, 1026], "kinetic_energy_percent": {"C": 48, "O": 45}}, {"branches": 1, "range_cm-1": [1043, 1045], "kinetic_energy_percent": {"C": 62, "N": 26, "H": 10}}, {"branches": 1, "range_cm-1": [1057, 1059], "kinetic_energy_percent": {"N": 54, "C": 33, "H": 12}}, {"branches": 1, "range_cm-1": [1101, 1103], "kinetic_energy_percent": {"H": 57, "C": 36}}, {"branches": 2, "range_cm-1": [1129, 1137], "kinetic_energy_percent": {"H": 84, "C": 14}}, {"branches": 1, "range_cm-1": [1152, 1153], "kinetic_energy_percent": {"C": 52, "H": 46}}, {"branches": 2, "range_cm-1": [1170, 1174], "kinetic_energy_percent": {"H": 77, "C": 18}}, {"branches": 1, "range_cm-1": [1242, 1244], "kinetic_energy_percent": {"H": 79, "C": 20}}, {"branches": 1, "range_cm-1": [1258, 1259], "kinetic_energy_percent": {"C": 57, "N": 43}}, {"branches": 1, "range_cm-1": [1367, 1368], "kinetic_energy_percent": {"H": 82, "N": 15}}, {"branches": 1, "range_cm-1": [1439, 1441], "kinetic_energy_percent": {"H": 51, "C": 35, "N": 14}}, {"branches": 5, "range_cm-1": [1452, 1473], "kinetic_energy_percent": {"H": 89}}, {"branches": 1, "range_cm-1": [1481, 1484], "kinetic_energy_percent": {"H": 94}}, {"branches": 1, "range_cm-1": [1492, 1497], "kinetic_energy_percent": {"H": 92}}, {"branches": 2, "range_cm-1": [1506, 1518], "kinetic_energy_percent": {"H": 73, "C": 20}}, {"branches": 1, "range_cm-1": [1566, 1567], "kinetic_energy_percent": {"C": 51, "N": 43}}, {"branches": 1, "range_cm-1": [1623, 1623], "kinetic_energy_percent": {"C": 75, "H": 15, "N": 10}}, {"branches": 2, "range_cm-1": [2107, 2128], "kinetic_energy_percent": {"C": 60, "N": 40}}, {"branches": 2, "range_cm-1": [2138, 2153], "kinetic_energy_percent": {"C": 59, "N": 40}}, {"branches": 2, "range_cm-1": [3004, 3011], "kinetic_energy_percent": {"H": 97}}, {"branches": 2, "range_cm-1": [3044, 3080], "kinetic_energy_percent": {"H": 94}}, {"branches": 2, "range_cm-1": [3093, 3093], "kinetic_energy_percent": {"H": 91}}, {"branches": 4, "range_cm-1": [3151, 3161], "kinetic_energy_percent": {"H": 91}}, {"branches": 2, "range_cm-1": [3180, 3185], "kinetic_energy_percent": {"H": 91}}], "zero_point_energy_meV_per_atom": 174.3, "vibrational_free_energy_meV_per_atom": {"50 K": 174, "100 K": 172, "200 K": 163, "298 K": 149, "600 K": 81, "1000 K": -50}, "vibrational_entropy_J_per_K_mol_atoms": {"50 K": 2.2, "100 K": 5.7, "200 K": 11.6, "298 K": 16.1, "600 K": 26.5, "1000 K": 36.1}, "isochoric_heat_capacity_J_per_K_mol_atoms": {"50 K": 3.4, "100 K": 6.7, "200 K": 10.3, "298 K": 12.5, "600 K": 17.2, "1000 K": 20.4}, "isochoric_specific_heat_at_298_K_J_per_g_K": 0.837, "mean_on_site_force_constant_N_per_m": {"Fe": 158, "Pd": 185, "C": 790, "O": 483, "N": 617, "H": 230, "S": 237}, "rms_displacement_along_one_axis_at_298_K_Å": null, "rms_displacement_along_one_axis_at_0_K_Å": null, "rms_displacement_by_axis_at_298_K_Å": null}, "ground_state": {"method": "r²SCAN+rVV10", "program": "dft", "energy_above_hull_meV_per_atom": 281, "magnetic_order": "antiferromagnetic", "kind_of_order_is_decided_in_this_method": false}, "notes_on_the_results": {"notes": ["The mode of 15 cm⁻¹ at q = (0, 0, 1/2) is within the calculation's noise of zero, and so might be imaginary.", "The optical frequencies at Γ are without the shift of the longitudinal modes, which takes none above the highest.", "The zone's boundary is listed only where a wave doubles the cell. The softest mode there has 23% of its kinetic energy on N, 22% on C, 21% on S, 19% on Fe and 12% on O, and moves the atoms mostly along a.", "A mode at Γ or on the zone's boundary is too soft, beside the calculation's noise, to be sure of its frequency or that it's real, so the displacements are unsettled and may be far off, and the sums at 50 to 200 K are less sure than the rest.", "The forces are those of its calculated antiferromagnetic order at 0 K.", "The remaining notes are on the crystal's structure and ground state.", "Its volume ends 5% smaller than in the measured structure from which it began. The calculation leaves out thermal and zero-point expansion.", "With one of its ions in another spin state, the crystal lies about as low, and the real one may be in that state."]}, "run_times": {"this_property": ["r²SCAN+rVV10 single point, 270 runs (spin-polarised): from 1.8 min (72 atoms, 96 k-points) to 22 min (144 atoms, 48 k-points) on 16 vCPUs, summing to 32 h.", "r²SCAN+rVV10 single point, 232 runs (144 atoms, 48 k-points, spin-polarised): 2.3 to 12 min each on 32 vCPUs, summing to 26 h.", "PBEsol+U single point, 2 runs (72 atoms, 12 k-points, spin-polarised): 16 s each on 16 vCPUs (AMD EPYC).", "PBEsol+U search for the lowest filling of the orbitals (72 atoms, 4 k-points, spin-polarised, light settings): 16 s on 16 vCPUs (AMD EPYC).", "PBEsol+U relaxation, 3 runs (72 atoms, spin-polarised): from 19 s (12 k-points, 2 steps) to 1.7 min (12 k-points, 18 steps) on 16 vCPUs (AMD EPYC), summing to 2.8 min.", "PBEsol+U single point with band energies, 2 runs (72 atoms, 45 k-points, spin-polarised): 48 s (bands at 29 k-points) and 87 s (bands at 78 k-points) on 16 vCPUs (AMD EPYC).", "PBEsol+U DFPT permittivity and Born charges with their ground state (72 atoms, 32 k-points, further k-points of its own for the field's response, spin-polarised): 15 min on 16 vCPUs (Intel Xeon).", "phonopy, phonon spectrum and thermal properties from given force constants (36 atoms): 20 s on 4 vCPUs (AMD EPYC).", "phonopy, phonon density of states from given force constants (36 atoms): 8 s on 4 vCPUs (AMD EPYC).", "phonopy, phonon dispersion from given force constants (36 atoms): 2 s on 4 vCPUs (AMD EPYC).", "Together these used 1359 vCPU-hours."]}}